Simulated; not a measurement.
{"formula": "BaLaCrTiO6", "space_group": "F-43m", "property": "lattice thermal conductivity", "of": {"temperature_K": 300}, "method": {"name": "harmonic phonons by finite displacements in r²SCAN+U", "program": "Our DFT code for the forces and phonopy 4.13 for the interpolation, with our own scripts for the force constants and sums", "known_error": "In our tests of r²SCAN, 11 of 136 crystals with a measured structure had an imaginary mode, and in 7 crystals whose lowest mode was at 20i to 73i cm⁻¹, VASP's lay within 9 cm⁻¹ of it."}, "notes": ["Its magnetic state has less symmetry than its space group, as has any distortion that comes with it, which can split modes, and where it makes two kinds of one named point, the softer is listed.", "The remaining notes are on the crystal's structure and ground state.", "In our tests on oxides, the gap in r²SCAN with a U missed measured ones by 0.5 eV on average, and was about as often too wide as too narrow.", "r²SCAN+U can choose the wrong magnetic order, or give one to a crystal that really has none."], "caution": "Some of these results are doubtful; see the notes after them.", "structure": {"cell": {"a": 7.877}, "sites": [["Ba", "4a", 0, 0, 0], ["La", "4b", 0.5, 0.5, 0.5], ["Cr", "4c", 0.25, 0.25, 0.25], ["Ti", "4d", 0.75, 0.75, 0.75], ["O", "24g", 0.5016, 0.25, 0.25]], "relaxed_in": "r²SCAN+U (U = 1 eV on Cr and 1.4 eV on Ti)", "starting_structure": "a calculated one from the Materials Project"}, "values": {"conductivity_W_per_m_K": null}, "ground_state": {"method": "r²SCAN+U", "program": "our DFT code", "energy_above_hull_meV_per_atom": 37, "magnetic_order": "antiferromagnetic"}, "notes_on_the_results": {"notes": ["No conductivity was calculated, since the Boltzmann equation needs every phonon to be real.", "There are imaginary modes at 4 of the 4 wavevectors that were calculated. The lowest calculated mode is 135i cm⁻¹ at Γ. It has 100% of its kinetic energy on O. O moves furthest. So the crystal would distort at 0 K, unless zero-point motion prevents it. Heat can make such a structure stable, which harmonic phonons can't show."]}, "run_times": {"this_property": ["Our DFT code, r²SCAN+U single point (20 atoms, 108 k-points, spin-polarised): 43 s on 4 vCPUs (AMD EPYC).", "Our DFT code, r²SCAN+U single point, 46 runs (spin-polarised): from 22 s (20 atoms, 108 k-points) to 76 s (40 atoms, 54 k-points) on 16 vCPUs, summing to 29 min.", "Our DFT code, PBEsol+U single point, 2 runs (20 atoms, spin-polarised): 13 s (36 k-points) and 23 s (150 k-points) on 4 vCPUs (AMD EPYC).", "Our DFT code, PBEsol+U relaxation (20 atoms, 36 k-points, spin-polarised, 5 steps): 26 s on 4 vCPUs (AMD EPYC).", "Our DFT code, PBEsol+U single point with band energies (20 atoms, 150 k-points, bands at 50 k-points, spin-polarised): 25 s on 16 vCPUs (AMD EPYC).", "Our DFT code, PBEsol+U single point with band energies (20 atoms, 150 k-points, bands at 16 k-points, spin-polarised): 39 s on 4 vCPUs (AMD EPYC).", "Our DFT code, PBEsol+U DFPT permittivity and Born charges with their ground state (20 atoms, 64 k-points, further k-points of its own for the field's response, spin-polarised): 41 s on 16 vCPUs (AMD EPYC).", "phonopy, phonon spectrum and thermal properties from given force constants (10 atoms): 3 s on 4 vCPUs (AMD EPYC).", "phonopy, phonon density of states from given force constants (10 atoms): 3 s on 4 vCPUs (AMD EPYC).", "Together these used 8.2 vCPU-hours."]}}